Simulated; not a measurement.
{"property": "core-level binding energies and their shifts (XPS)", "surface": "hydroxylated α-Al₂O₃(0001), with 15.3 bridging OH per nm²", "species": "GeCl2 (germanium dichloride), adsorbed whole. Its Ge is bonded to 1 O of the surface. It accepts 4 hydrogen bonds.", "structure_from": "r²SCAN+rVV10 in our DFT code relaxed it, after a search with a learned potential. It's the lowest structure found in which the adsorbate stays whole, and its reactions, which may lead lower, weren't searched for. In that functional it lies at -1.56 eV from the clean slab and the free adsorbate.", "series": ["Core levels after adsorption of GeCl2 on the metals, nitrides and oxides that meet in selective deposition, changing the surface"], "slab": "The slab was cut from the bulk crystal, with 4 Al–O₃–Al layers, of which the lowest is held. Each outer Al was replaced by three H. Its back is bare and relaxed. Here its cell has 49 Al, 84 O, 21 H, Ge and 2 Cl in all, on 1.37 nm², which makes 0.73 of the added species per nm².", "definition": "A binding energy is the energy that takes one electron out of that atom's core shell, with the other electrons relaxed and the nuclei held, as in the main line of an X-ray photoelectron spectrum (XPS). It counts from the clean face's vacuum level, with the substrate's own lines held where they are on the clean face, as spectra are aligned in practice. A measured spectrum counts from the sample's Fermi level, and so lies several eV lower, so it's the distances between the lines here, the substrate's included, that compare with one. A shift is this line less the other, so that a positive one is a higher binding energy. Its initial-state part is the change in the depth of the shell's Kohn–Sham level without a hole, and its final-state part is the rest, which is negative where the hole is better screened. Satellites, multiplets and vibrations are left out.", "method": "Plane-wave PAW DFT in VASP 6.6.1, in r²SCAN, HSE06 and PBEsol, all on that one structure, with a cutoff of 450 eV, real-space projectors, Gaussian smearing of 0.05 eV, the Γ point, and the Coulomb kernel cut off across the vacuum. The PAW files are Al_GW, O, H, Ge_d and Cl_GW. Each energy is the difference of two self-consistent total energies, with and without the hole (ΔSCF). The hole is spherical and has no spin, and the rest of the core is frozen. The runs have no spin. The electron leaves the slab. Our own classical correction turns the thin slab, with a hole in every cell, into a thick solid with one hole. It treats the hole as a charge in a layered dielectric (after Komsa and Pasquarello, Phys. Rev. Lett. 110, 095505, 2013), whose permittivity is the slab's own answer to a field in r²SCAN. With a hole the bands' fillings are held, with few or no empty bands, so VASP's warnings of too few bands and of their order are expected. The energy is minimised until a step gains under 3 meV, or for at most 16 steps (twice, if those still gain over 30), in PBEsol from the ground state's orbitals, and then in each other functional from the last one's. That aims at the state which grows out of the ground state, though where the hole pulls an empty level down, electrons can drift into it. Ge's 3d shell is in the valence, so a hole in its 3p shell stands in for one in 3d. Charges are Bader's, from critic2, and count the hole's own. They're only a rough guide to a shift, since a hole makes its atom's basin swell, and the border between two atoms of one element moves easily. So a species' gain of Bader electrons overstates what the hole draws from the slab, most of all where its atom is bonded to the surface. A bond here is a distance within about 0.4 Å of the sum of two covalent radii.", "scale": "The calculation gives only differences, so each functional is made to match one measured line of each element, which no shift depends on: Ge 3d5/2 at 36.85 eV in GeH4 gas (our estimate from the unresolved doublet's 36.9 eV in Perry and Jolly, 1973, on a later calibration); Cl 2p3/2 at 207.39 eV in HCl gas (as given by Beach, 1985); O 1s at 539.9 eV in H2O gas (as given by Ozaki et al., 2016); Al 2p3/2 at 72.7 eV from the Fermi level in aluminium (as given by Preobrajenski et al., 2021), with HSE06 made to match r²SCAN on AlCl3 gas instead. ", "known_errors": "Our lab check was on OH, water and small molecules on oxides, half of them on TiO₂. r²SCAN missed 14 measured shifts between two lines of one element in one sample by 0.30 eV on average, or 11% of their mean size (HSE06 by 0.31 eV and PBEsol by 0.29 eV), and by 1.1 at most, and had the right sign in 14 of the 14 of 0.2 eV or more. It missed 4 distances between lines of unlike elements by 0.34 eV on average, or 0.16% (HSE06 by 0.26 eV and PBEsol by 0.53 eV), and by 0.5 at most. That met our own marks. It had no case like this one, with such a species on this sort of substrate, so these values' errors may be larger. The scale of Al is set in a metallic crystal, and carries over to other materials less well. On such scales r²SCAN's binding energies of gases were off from measurements by -0.1 to +0.1 eV for Sn, -1.2 to -0.3 eV for Ti, -1.1 to -0.3 eV for Cr, +0.3 to +0.4 eV for Fe and +0.2 to +0.9 eV for Co (at most 0.3%), and no other element was tested. A distance between such a line and another element's has that error too, and shifts between like compounds should be surer. On the molecules by which we chose the PAW files, r²SCAN's shifts differed on average from those of all-electron PySCF, whose whole core relaxes, by 0.04 eV for Ge (1%; 5 molecules; 0.10 eV in the final-state part alone), 0.09 eV for Cl (3%; 7 molecules; 0.03 eV in the final-state part alone), 0.03 eV for O (2%; 8 molecules; 0.05 eV in the final-state part alone) and 0.15 eV for Al (6%; 6 molecules; 0.09 eV in the final-state part alone). In tests on a few insulators and semiconductors, a line moved by 0.03 eV on average and 0.16 at most with the holes twice as far apart, at the same coverage (21 holes, in PBEsol); by 0.03 eV on average and 0.10 at most with a thicker slab (9 holes, in PBEsol); by 0.01 eV on average and 0.08 at most with a finer k-mesh (15 holes, in PBEsol); by 0.03 eV on average and 0.13 at most with a cutoff of 600 eV and exact projectors (9 holes, in r²SCAN). Between our thin slabs of one compound, the distance of the substrate's own lines from each other varies by up to about 0.4 eV (0.7 in SrTiO₃). No shift of a surface species from a free molecule was checked against measurements, and such a one also has the error of the face's vacuum level. The lines are for this coverage, and include the field of the species in the other cells. In three PBEsol tests outside metals, a quarter of the coverage moved a line by 0.14 to 0.37 eV, or 14 to 27% of the species' change to the vacuum level. A line also depends on its structure: bonds 0.02 Å shorter moved one molecule's Hf 4f by 0.22 eV.", "substrate": {"about": "Its own lines are of a hole on one atom near the clean slab's middle, which is only 4 Å under its outermost atoms, moved by their initial-state shifts to the mean of that element's atoms there.", "binding_energy_eV": {"Al 2p3/2": {"r²SCAN": 77.52, "HSE06": 77.42, "PBEsol": 77.28}, "O 1s": {"r²SCAN": 534.24, "HSE06": 534.16, "PBEsol": 534.34}}, "standard_deviation_of_those_atoms'_levels_in_r²SCAN_eV": {"Al": 0.13, "O": 0.04}, "electronic_permittivity_in_the_slab's_middle_in_r²SCAN": 3.1, "change_of_the_vacuum_level_from_the_clean_face's_in_r²SCAN_eV": 1.15}, "lines": [{"line": "Ge 3d5/2", "atom": "Ge1", "which_is": "Ge in GeCl2, bonded to 2 Cl, and to O of the surface", "atoms_like_it_with_itself": 1, "bond_lengths_ang": {"Cl": [2.29, 2.32], "surface O": [2.05]}, "height_over_the_clean_face's_outermost_heavy_atom_ang": 2.1, "binding_energy_eV": {"r²SCAN": 35.32, "HSE06": 35.48, "PBEsol": 35.27}, "shifts": [{"from": "free GeCl2's Ge bonded to 2 Cl", "eV": {"r²SCAN": -3.16, "HSE06": -3.19, "PBEsol": -3.17}, "initial-state_part_in_r²SCAN_eV": -1.97, "final-state_part_in_r²SCAN_eV": -1.19}], "in_r²SCAN": {"bader_charge_without_and_with_the_hole_e": [1.16, 1.45], "species'_gain_of_bader_electrons_with_the_hole": 0.26, "correction_for_the_hole's_images_already_included_eV": 2.47}}, {"line": "Cl 2p3/2", "atom": "Cl2", "which_is": "Cl in GeCl2, bonded to Ge", "atoms_like_it_with_itself": 2, "bond_lengths_ang": {"Ge": [2.32]}, "hydrogen_bonds": ["accepted from O, 2.41 Å from the H", "accepted from O, 2.23 Å from the H"], "height_over_the_clean_face's_outermost_heavy_atom_ang": 2.8, "binding_energy_eV": {"r²SCAN": 202.77, "HSE06": 202.72, "PBEsol": 202.82}, "shifts": [{"from": "free GeCl2's Cl bonded to Ge", "eV": {"r²SCAN": -2.88, "HSE06": -2.9, "PBEsol": -2.86}, "initial-state_part_in_r²SCAN_eV": -1.86, "final-state_part_in_r²SCAN_eV": -1.02}], "in_r²SCAN": {"bader_charge_without_and_with_the_hole_e": [-0.63, 0.06], "species'_gain_of_bader_electrons_with_the_hole": 0.16, "range_of_the_like_atoms'_initial-state_shifts_from_this_one_eV": [0.0, 0.12], "correction_for_the_hole's_images_already_included_eV": 2.51}}, {"line": "O 1s", "atom": "O3", "which_is": "surface O bonded to H and 2 Al, and to Ge of the species", "atoms_like_it_with_itself": 1, "bond_lengths_ang": {"H": [0.99], "Al": [1.91, 2.16], "species Ge": [2.05]}, "hydrogen_bonds": ["donated to O, 1.98 Å from the H", "donated to O, 2.02 Å from the H"], "height_over_the_clean_face's_outermost_heavy_atom_ang": 0.1, "binding_energy_eV": {"r²SCAN": 536.2, "HSE06": 536.11, "PBEsol": 536.15}, "shifts": [{"from": "the substrate's own line", "eV": {"r²SCAN": 1.96, "HSE06": 1.95, "PBEsol": 1.81}, "initial-state_part_in_r²SCAN_eV": 1.89, "final-state_part_in_r²SCAN_eV": 0.07}], "in_r²SCAN": {"bader_charge_without_and_with_the_hole_e": [-1.46, -0.93], "correction_for_the_hole's_images_already_included_eV": 2.29}}], "agreement_of_the_functionals": {"shifts_whose_sign_they_agree_on": 3, "shifts_whose_sign_they_disagree_on": 0, "their_mean_span": "0.07 eV, or 3% of the shifts' mean size"}, "clean_face's_top_atoms'_binding_energies_in_r²SCAN_eV": ["O bonded to H and 2 Al, 0.0 Å deep: 535.89", "O bonded to 4 Al, 2.2 Å deep: 534.48"], "structure": {"about": "In Å, with z along the outward normal. The atoms with lines are numbered, and the rest of the species and the slab's nearest atoms follow.", "cell_ang": [[12.576, 0.0, 0.0], [-6.288, 10.891, 0.0], [0.0, 0.0, 20.0]], "atoms": ["Ge1 0.00 0.00 0.00", "Cl2 2.20 -0.36 0.66", "O3 0.46 0.33 -1.97", "Cl -0.01 2.20 0.63", "H 1.22 0.96 -2.04", "Al 0.79 -1.21 -3.04", "Al -1.07 0.92 -3.38", "H -1.17 2.23 -1.27", "H 2.47 -1.47 -1.26", "H 3.36 0.56 -1.24", "H 1.49 3.12 -1.24", "H -1.81 -0.89 -2.05", "O -2.14 0.01 -2.11", "O -0.61 -0.71 -4.22", "O -1.30 2.37 -2.21", "O -0.42 -2.26 -2.11", "O 1.87 -0.25 -4.26", "O 2.30 -1.69 -2.18", "O 3.19 0.79 -2.16", "O 1.39 2.97 -2.19", "O 0.15 2.01 -4.27", "H -0.05 -2.61 -1.29", "Al -0.14 3.49 -3.01", "Al 3.48 -0.70 -3.33", "Al 1.67 1.39 -5.12"]}, "run_times": ["the ground state of a slab in VASP, in PBEsol and then r²SCAN and then HSE06, with its answer to a field (157 atoms): 1,439 s on 16 vCPUs (AMD EPYC).", "a core hole of a slab in VASP, in PBEsol and then r²SCAN and then HSE06, 3 runs (157 atoms): 848 to 1,413 s each on 16 vCPUs (AMD EPYC)."]}